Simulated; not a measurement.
{"step": "RhCp(CO)2* + O* → RhCp(CO)* + CO2*", "covered_by": "O*, 16 in the cell, or 10.2 a nm²", "abbreviations": {"Cp": "cyclopentadienyl, C5H5"}, "face": "Rh(111)", "about": "Part of a network of reactions for the thermal atomic layer deposition of Rh on itself. The slab was cut from the crystal at rev-vdW-DF2's lattice (a = 3.811 Å), and is 6.6 Å thick, with its lowest 50% of atoms held. In rev-vdW-DF2's tests of this slab with Cl, CO and an adatom, a finer k-mesh than the energies' moved an energy of adsorption by up to 0.01 eV (0.6%), a wider cell (where the site was the same) by 0.04 eV (2.1%), and more held layers by 0.06 eV (3.0%), where the percentages are of those energies' mean size. The clean slab has no moment in rev-vdW-DF2, but r²SCAN+rVV10 has a magnetic state that is 3 meV an atom lower, which isn't used.", "method": "Plane-wave PAW DFT in our DFT code. rev-vdW-DF2 made the structures and vibrations, from starts that learned potentials proposed, and r²SCAN+rVV10, optB88-vdW and RPBE are single points on those structures. optB88-vdW is close kin to rev-vdW-DF2, so their agreement shows little. RPBE has no dispersion, so it binds large fragments too weakly, to the slab and to each other. A star marks what is adsorbed. Energies are electronic, with no zero-point energy unless they say so. PET-MAD ran with D3 dispersion. The slab is Rh100, with its lowest 50 atoms held, in a cell of 1.57 nm² by 25 Å, with a dipole correction. Its k-mesh is 2×2 shifted for structures and 3×3 for energies, which are extrapolated from a Gaussian smearing of 0.2 eV. Each energy had a search for lower electronic states. rev-vdW-DF2's also tested for a magnet, and the other methods have spin only where it found one. In a bond or a structure the slab's atoms are marked (s) and the layer's (l), and z is from the slab's highest atom under the layer alone. Atoms count as bonded within 1.22 times the sum of their covalent radii plus 0.1 Å, and hollows of different stacking aren't told apart. Wavenumbers are with the slab held still, so by the reduced mass the stretch of a bond to one of its atoms is too low, by up to about half where that atom is much the lighter. The layer is held still too, so the stretch of a heavy atom's bond to one of its light atoms can be several times too low. The layer's copies are spectators, and whatever the equation names is added to them. Every structure has that same count, which stay whole on the slab but are arranged anew, and its energy is taken against the layer alone, as its own search arranged it, which needn't be the lowest way. What is added can squeeze the spectators into the rest of a small cell, which can cost more than on a wide face at this coverage. Only a metal atom that is added, bare or in a complex, may bond to spectators, and not if one of its ligands is their like. Any other bond to one counts as another species, and so as another step. Whether such a layer would form, or last at a process's temperature, isn't tested here. Each reactant and product is at its lowest found, in a cell of its own with the whole layer. But RhCp(CO)2* was sought by landing the free molecule, so a lower form may lie behind a barrier. A path may pass through such a form, and the values still count from the given one.", "the_layer_alone_in_rev-vdW-DF2": {"copies_by_their_bonds": {"O to 3 Rh": 16}}, "search": "The learned potential PET-MAD began 18 scans and 40 guesses with the bonds half made, tried tops in 64 further arrangements of the spectators, and refined the lowest. Another search began from a low pose of RhCp(CO)2* that DFT had relaxed. DFT tried only the lowest few paths, and a lower one may exist. Moves between sites, of the spectators too, are taken to be faster than the step.", "known_errors": ["Against 15 barriers of small molecules on Ru, Rh, Ir and NiAl, derived from measurements (three are those of functionals that match molecular beams, one of them RPBE), the mean absolute error was 0.41 eV (46% of the mean size) in rev-vdW-DF2, 0.50 (55%) in r²SCAN+rVV10, 0.35 (39%) in optB88-vdW and 0.16 (18%) in RPBE. On average rev-vdW-DF2 put the 7 from the gas 0.56 eV (77%) too low, the 5 splittings on the surface 0.29 eV (31%) too low and the 3 recombinations 0.28 eV (22%) too high. In rev-vdW-DF2, 29 differences between them of over 0.2 eV (0.87 on average) were 58% off, and 86% had the right sign. So rev-vdW-DF2 missed our pass mark (0.2 eV and 25%, with differences under 50% off and 85% right in sign). RPBE met it. Trends between faces are barely tested. No measured case had a halogen, a precursor or a large ligand, or was on Mo or a silicide.", "In all 26 whole reactions that were checked against tabulated enthalpies (of metal halides, carbonyls and RuO₄), all four methods put the way from the gaseous precursor to the film too far uphill, by a mean 1.6 to 1.9 eV a molecule (47% to 57% of the mean size). Their spread doesn't show this error, and how it's shared among the steps is unknown.", "That check is of clean faces. Among spectators only two values were checked, water's binding among O on Ru and CO's barrier to burning among O on Rh (with 0.44 of a layer, against the measured 0.5), and the mean absolute error was 0.18 eV (20% of the mean size) in rev-vdW-DF2, 0.33 (37%) in r²SCAN+rVV10, 0.18 (21%) in optB88-vdW and 0.27 (30%) in RPBE. These are too few for a pass.", "A lower arrangement may exist. A fragment that is no step's reactant has seldom had such a start.", "Of 161 random states and tops on covered faces, a search twice as long from another seed found one lower by over 0.1 eV for 29 (18%), by 1.12 eV at most, and only a higher one for 25. It found one for 1 of the 2 that had none.", "In 14 random cases with no spin in the narrower cells, VASP's r²SCAN+rVV10 gave the saddles' heights over their two ends within 0.008 eV of this program's on average (1.0% of their mean size), and 0.04 eV at worst."], "outcome": "The top is a saddle that was converged on DFT's forces, with a negative curvature along its mode. DFT relaxations from its two sides gave the structures before and after it. Those could stop at 0.05 eV/Å, so either may be a shelf and no true minimum.", "top_above_the_reactants_eV": {"covered": {"rev-vdW-DF2": 1.15, "r²SCAN+rVV10": 1.23, "optB88-vdW": 1.16, "RPBE": 1.26, "range": "0.11 eV, 9% of their mean size (0.08 eV without RPBE)"}, "clean": {"rev-vdW-DF2": 1.31, "r²SCAN+rVV10": 1.41, "optB88-vdW": 1.33, "RPBE": 1.45}}, "rise_of_the_top_from_the_clean_face_eV": {"rev-vdW-DF2": 1.65, "r²SCAN+rVV10": 1.31, "optB88-vdW": 1.65, "RPBE": 2.42, "range": "1.11 eV, 63% of their mean size (0.34 eV without RPBE)", "signs": "agree"}, "rates": {"about": "By transition-state theory, at kT/h over the highest in free energy of the top and the two sides, with no tunnelling, diffusion or count of equivalent paths. Where two fragments meet, a constant is per site, and is to be multiplied by both coverages. The adsorbate's atoms vibrate harmonically on a rigid slab, with imaginary modes and those under 50 cm⁻¹ raised to that, which understates the entropy of what is loosely bound. They leave out the layer's own vibrations and the entropy of its arrangements. The products apart have no energy here, so no rise to them is counted.", "°C": [200, 300, 400], "forward": {"rev-vdW-DF2_zero_point_change_to_the_top_eV": -0.03, "rev-vdW-DF2_prefactor_over_the_top_at_300_°C_per_s": "6.3e+12", "log10_rate_constant_per_s": {"rev-vdW-DF2": [0.8, 3.0, 4.5], "r²SCAN+rVV10": [0.0, 2.2, 3.8], "optB88-vdW": [0.7, 2.9, 4.4], "RPBE": [-0.3, 2.0, 3.7], "range": [1.1, 1.0, 0.8], "range_without_RPBE": [0.8, 0.8, 0.7]}}}, "in_rev-vdW-DF2": {"apart": {"RhCp(CO)2*": "Rh to 3 Rh; C to 1 Rh (×2)", "O*": "O to 3 Rh"}, "along_the_path": {"before": {"eV_against_the_top_on_the_structures_mesh": -0.85, "parting_Rh1–C12_Å": 2.07, "forming_C12–O16_Å": 2.86, "bonded": "Rh to 3 Rh; C to 1 Rh (×2); O to 3 Rh"}, "top": {"eV_against_the_top_on_the_structures_mesh": 0.0, "parting_Rh1–C12_Å": 2.12, "forming_C12–O16_Å": 1.93, "bonded": "Rh to 3 Rh; C to 1 Rh (×2); O to 2 Rh"}, "after": {"eV_against_the_top_on_the_structures_mesh": -0.74, "parting_Rh1–C12_Å": 2.89, "forming_C12–O16_Å": 1.28, "bonded": "Rh to 3 Rh; C to 1 Rh (×2); O to 1 Rh"}}, "at_the_top": {"bonds_to_the_slab_Å": {"Rh1–Rh(s)": [2.69, 2.73, 2.73], "C12–Rh(s)": [2.1], "C14–Rh(s)": [1.98], "O16–Rh(s)": [1.98, 2.01]}, "own_bonds_Å": {"Rh1–C2": 2.27, "Rh1–C4": 2.28, "C2–C4": 1.41, "Rh1–C6": 2.26, "C4–C6": 1.44, "Rh1–C8": 2.28, "C6–C8": 1.43, "Rh1–C10": 2.23, "C2–C10": 1.44, "C8–C10": 1.43, "Rh1–C12": 2.12, "C12–O13": 1.18, "Rh1–C14": 2.04, "C14–O15": 1.17}, "bader_charge_e": -0.25, "bader_charges_e": {"Rh1": 0.46, "C2": -0.06, "C4": -0.05, "C6": -0.08, "C8": -0.07, "C10": -0.08, "C12": 0.96, "O13": -1.08, "C14": 0.88, "O15": -1.06, "O16": -0.68}, "work_function_eV": {"the_layer_alone": 6.56, "with_it": 5.49}, "wavenumbers_cm-1": "304i 54 68 85 90 119 127 143 158 230 238 275 298 302 321 341 364 396 421 446 481 545 548 576 802 806 827 855 873 933 934 985 1005 1041 1048 1108 1248 1321 1338 1396 1423 1787 1851 3140 3144 3151 3154 3167", "to_the_nearest_spectators_Å": ["H9–O(l) 2.03", "H7–O(l) 2.38", "O16–O(l) 2.84"], "structure_Å": "Rh1 0.00 0.00 2.06; C2 0.63 0.12 4.23; H3 1.17 -0.70 4.70; C4 -0.77 0.29 4.19; H5 -1.51 -0.38 4.61; C6 -1.06 1.47 3.41; H7 -2.04 1.86 3.17; C8 0.19 2.06 3.02; H9 0.31 2.99 2.48; C10 1.23 1.20 3.48; H11 2.30 1.34 3.30; C12 1.59 -1.39 1.86; O13 2.49 -1.48 2.62; C14 -1.58 -1.28 1.87; O15 -2.28 -1.82 2.64; O16 1.22 -3.22 1.36; Rh(s) 1.29 -0.93 -0.16; Rh(s) -0.05 1.29 -0.30; Rh(s) -1.39 -0.98 -0.08; Rh(s) 2.54 -3.27 -0.16; Rh(s) -0.01 -3.26 -0.19; O(l) -0.04 4.45 1.12; O(l) -2.57 2.86 1.08; O(l) 3.90 -4.09 1.01"}}, "notes": ["Some of the clean face's values are from a cell of another width."], "doubts": ["Some of these results are doubtful; see the notes after them."], "notes_on_the_results": {"doubts": ["On PET-MAD 7 of 64 starts of RhCp(CO)2* on the clean face broke up, so it may split as it lands. Its state is only the lowest that stayed whole."]}, "run_times": ["a search for a fragment's layers with the learned potential PET-MAD (133 atoms): 1,316 s on 16 vCPUs (AMD EPYC).", "anneals by molecular dynamics, and relaxations with a learned potential, and not DFT (116 atoms): 147 s on one shared H100.", "relaxations with a learned potential, and not DFT (116 atoms): 1 s on one shared H100.", "rev-vdW-DF2 relaxation of a slab in our DFT code, 4 runs (116 atoms): 80 to 96 s each on 16 vCPUs (AMD EPYC).", "rev-vdW-DF2 single point on a slab in our DFT code, with a search for lower electronic states, 4 runs (116 to 132 atoms): 46 to 1,682 s each on 16 vCPUs (AMD EPYC).", "a search for a fragment's poses with the learned potential PET-MAD (115 atoms): 945 s on 16 vCPUs (AMD EPYC).", "a search for a step's saddles with the learned potential PET-MAD, 3 runs (116 to 132 atoms): 2,320 to 3,928 s each on 16 vCPUs (AMD EPYC).", "a search for a fragment's poses among spectators with the learned potential PET-MAD (131 atoms): 1,584 s on 16 vCPUs (AMD EPYC).", "rev-vdW-DF2 search for a saddle and its ends in our DFT code, with the learned potential PET-MAD choosing the steps, 2 runs (132 atoms): 2,739 to 3,135 s each on 16 vCPUs (AMD EPYC, Intel Xeon).", "r²SCAN+rVV10 single point on a slab in our DFT code, with a search for lower electronic states, 2 runs (116 to 132 atoms): 272 to 751 s each on 16 vCPUs (AMD EPYC).", "optB88-vdW single point on a slab in our DFT code, with a search for lower electronic states, 2 runs (116 to 132 atoms): 91 to 229 s each on 16 vCPUs (AMD EPYC).", "RPBE single point on a slab in our DFT code, with a search for lower electronic states, 2 runs (116 to 132 atoms): 90 to 205 s each on 16 vCPUs (AMD EPYC, Intel Xeon).", "rev-vdW-DF2 force constants of an adsorbate by finite differences in our DFT code, 3 runs (132 atoms): 1,602 to 1,889 s each on 16 vCPUs (AMD EPYC)."]}